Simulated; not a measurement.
{"fragment": "Al(EtCp)I", "formula": "AlC7H9I", "abbreviations": {"EtCp": "ethylcyclopentadienyl, C7H9"}, "face": "NiAl(110)", "about": "Part of a network of reactions for the thermal atomic layer deposition of NiAl on itself. The slab was cut from the crystal at rev-vdW-DF2's lattice (a = 2.881 Å), and is 6.2 Å thick, with its lowest 50% of atoms held and Al and Ni outermost. In rev-vdW-DF2 it had the lowest surface energy of 8 endings of 5 low-index faces that aren't polar, each in its smallest cell, at chemical potentials midway between those of the film's equilibria with its two neighbouring solids. In rev-vdW-DF2's tests of this slab with Cl, CO and an adatom, a finer k-mesh than the energies' moved an energy of adsorption by up to 0.02 eV (1.2%), a wider cell (where the site was the same) by 0.01 eV (1.1%), and more held layers by 0.04 eV (2.9%), where the percentages are of those energies' mean size.", "method": "Plane-wave PAW DFT. rev-vdW-DF2 made the structures and vibrations, from starts that learned potentials proposed, and r²SCAN+rVV10, optB88-vdW and RPBE are single points on those structures. optB88-vdW is close kin to rev-vdW-DF2, so their agreement shows little, and RPBE has no dispersion, so it binds large fragments too weakly. A star marks what is adsorbed. Each fragment is alone in its cell on a clean face, where a film that grows is crowded and rough. Energies are electronic, with no zero-point energy unless they say so. The slab is Al32Ni32, with its lowest 32 atoms held, in a cell of 0.94 nm² by 25 Å, with a dipole correction. Its k-mesh is 2×2 shifted for structures and 3×3 for energies, which are extrapolated from a Gaussian smearing of 0.2 eV. Each energy had a search for lower electronic states. rev-vdW-DF2's also tested for a magnet, and the other methods have spin only where it found one. Free molecules and solids were relaxed in rev-vdW-DF2 too, in cells and meshes of their own, and each method has one cutoff for them and the slab. Atoms count as bonded within 1.22 times the sum of their covalent radii plus 0.1 Å, and hollows of different stacking aren't told apart. Wavenumbers are with the slab held still, so by the reduced mass the stretch of a bond to one of its atoms is too low, by up to about half where that atom is much the lighter.", "search": "The learned potential PET-MAD relaxed 112 starts, which were made by docking it at random sites. It then tried 96 changes to the lowest. Another learned potential relaxed 144 more starts. DFT relaxed 6 of the proposed structures. Its state came from none of those searches' starts, but from a second search or a saddle's descent.", "known_errors": ["Against 9 binding energies of H, O and small molecules on Ru, Rh and Ir, derived from measurements, the mean absolute error was 0.33 eV (29% of the mean size) in rev-vdW-DF2, 0.49 (43%) in r²SCAN+rVV10, 0.33 (29%) in optB88-vdW and 0.29 (25%) in RPBE. In rev-vdW-DF2, all of them were too strong. RPBE's error is mostly that of NH₃ and two alkanes, which it binds too weakly or not at all. In rev-vdW-DF2, 7 differences between them of over 0.2 eV (0.61 on average) were 25% off, and 100% had the right sign. So rev-vdW-DF2 missed our pass mark (0.2 eV and 25%, with differences under 50% off and 85% right in sign). Trends between faces are barely tested. No measured case had a halogen, a precursor or a large ligand, or was on Mo or a compound.", "In all 26 whole reactions that were checked against tabulated enthalpies (of metal halides, carbonyls and RuO₄), all four methods put the way from the gaseous precursor to the film too far uphill, by a mean 1.6 to 1.9 eV a molecule (47% to 57% of the mean size). Their spread doesn't show this error, and how it's shared among the steps is unknown.", "A random 75 early fragments were searched again, about three times as hard and from another seed. In rev-vdW-DF2 that found a state over 0.1 eV lower (3% of a mean formation energy) in 6 of them, by at most 0.8 eV. The larger ones among them had had about 50 to 65 starts on PET-MAD, where later ones have 112."], "first_starts_that_became_something_else_on_PET-MAD": {"Al(EtCp)* + I*": 75}, "formation_energy_eV": {"reaction": "Al(solid) + 7 CH4(g) + HI(g) → Al(EtCp)I* + 10 H2(g)", "rev-vdW-DF2": 4.23, "r²SCAN+rVV10": 4.94, "optB88-vdW": 4.01, "RPBE": 6.64, "range": "2.63 eV, 53% of their mean size (0.93 eV without RPBE)", "signs": "agree"}, "in_rev-vdW-DF2": {"bonded": "Al to 2 Al and 2 Ni; I to 1 Al", "bonds_to_the_slab_Å": {"Al1–Ni(s)": [2.38, 2.55], "Al1–Al(s)": [2.87, 2.89], "I18–Al(s)": [3.08]}, "own_bonds_Å": {"C2–C6": 1.53, "C6–C9": 1.5, "C9–C10": 1.42, "C10–C12": 1.41, "Al1–C14": 2.14, "C12–C14": 1.42, "Al1–C16": 2.19, "C9–C16": 1.42, "C14–C16": 1.46, "Al1–I18": 2.77}, "bader_charge_e": 0.28, "bader_charges_e": {"Al1": 1.62, "C2": 0.03, "C6": 0.05, "C9": -0.03, "C10": -0.09, "C12": -0.08, "C14": -0.4, "C16": -0.34, "I18": -0.63}, "work_function_eV": {"clean": 4.89, "with_it": 4.46}, "d_band_centre_of_the_bonded_atoms_when_clean_eV": -1.53, "largest_move_of_a_slab_atom_Å": 0.1, "wavenumbers_cm-1": "18 25 38 60 68 80 96 103 126 132 180 201 232 234 311 414 435 572 598 643 733 756 763 796 827 866 899 976 989 1033 1049 1055 1058 1180 1219 1243 1302 1337 1345 1362 1402 1417 1440 1445 1471 2765 2931 2946 2992 3008 3102 3107 3120 3127", "structure_Å": "Al1 0.00 0.00 1.91; C2 1.24 4.78 3.70; H3 2.18 5.35 3.69; H4 0.57 5.22 2.94; H5 0.76 4.93 4.68; C6 1.50 3.30 3.43; H7 2.24 2.91 4.14; H8 1.98 3.21 2.42; C9 0.28 2.44 3.45; C10 -1.04 2.79 3.08; H11 -1.37 3.78 2.75; C12 -1.88 1.67 3.20; H13 -2.94 1.63 2.98; C14 -1.10 0.57 3.66; H15 -1.48 -0.36 4.08; C16 0.27 1.07 3.81; H17 1.08 0.55 4.32; I18 1.27 -2.26 2.88; Al(s) -1.84 1.11 -0.02; Al(s) 1.64 -1.32 -0.03; Ni(s) 0.70 1.01 -0.12; Ni(s) -0.92 -1.20 -0.14"}, "doubts": ["Some of these results are doubtful; see the notes after them."], "notes_on_the_results": {"doubts": ["In DFT 5 of its 6 starts didn't stay whole, and the lowest of those became Al(EtCp)* + I*, so this minimum may be a high and short-lived one, whose energy is no guide to how strongly the face binds it."]}, "run_times": ["a search for a fragment's poses with the learned potential PET-MAD (82 atoms): 733 s on 16 vCPUs (AMD EPYC).", "relaxations with a learned potential, and not DFT (82 atoms): 38 s on one shared H100.", "rev-vdW-DF2 relaxation of a slab, 7 runs (64 to 82 atoms): 23 to 980 s each on 16 vCPUs (AMD EPYC, Intel Xeon).", "rev-vdW-DF2 single point on a slab, with a search for lower electronic states, 3 runs (64 to 82 atoms): 12 to 189 s each on 16 vCPUs (AMD EPYC).", "r²SCAN+rVV10 single point on a slab, with a search for lower electronic states, 2 runs (64 to 82 atoms): 68 to 569 s each on 16 vCPUs (AMD EPYC, Intel Xeon).", "optB88-vdW single point on a slab, with a search for lower electronic states, 2 runs (64 to 82 atoms): 25 to 31 s each on 16 vCPUs (AMD EPYC).", "RPBE single point on a slab, with a search for lower electronic states, 2 runs (64 to 82 atoms): 17 to 76 s each on 16 vCPUs (AMD EPYC, Intel Xeon).", "rev-vdW-DF2 force constants of an adsorbate by finite differences in the DFT code, 3 runs (82 atoms): 352 to 409 s each on 16 vCPUs (AMD EPYC)."]}